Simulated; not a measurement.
{"formula": "Ba4Ag3Ge20", "space_group": "Pm-3n", "property": "relaxed structure and ground state", "method": {"name": "revPBE+D3", "program": "dft", "in_general": "The crystal is relaxed with density functional theory in a plane-wave PAW code, using revPBE+D3, with spin. That is revPBE, a GGA functional, with the D3(BJ) correction for dispersion forces. DFT starts from a learned potential's guess (PET-MAD or PET-OMat) where that lies near the starting structure, and from the starting structure too where the guess goes far. A few collinear magnetic orders are tried wherever a moment survives, and the relaxation keeps the starting symmetry unless such an order lowers it. All this is at 0 K, for perfectly ordered crystals, without zero-point energy, spin–orbit coupling or a Hubbard U."}, "structure": {"cell": {"a": 10.827}, "sites": [["Ba", "2a", 0, 0, 0], ["Ba", "6c", 0.25, 0, 0.5], ["Ag", "6d", 0.25, 0.5, 0], ["Ge", "16i", 0.183, 0.183, 0.183], ["Ge", "24k", 0, 0.1152, 0.3079]], "relaxed_in": "revPBE+D3", "starting_structure": "a calculated one from the Materials Project", "before_relaxation": {"space_group": "Pm-3n", "cell": {"a": 11.02}, "sites": [["Ba", "2a", 0, 0, 0], ["Ba", "6c", 0.25, 0, 0.5], ["Ag", "6d", 0.25, 0.5, 0], ["Ge", "16i", 0.1829, 0.1829, 0.1829], ["Ge", "24k", 0, 0.1152, 0.3073]]}}, "values": {"volume_Å3_per_atom": 23.51, "density_g_per_cm3": 6.08, "formation_energy_eV_per_atom": -0.278, "band_gap_eV": 0.0, "magnetic_order": "none"}, "notes_on_the_results": {"notes": ["Relaxed Ba₄Ag₃Ge₂₀: space group Pm-3n, 54 atoms in the primitive cell, 23.51 Å³ per atom, 6.08 g/cm³", "Neighbours: Ba1 has 20 Ge (8 at 3.43 and 12 at 3.56 Å). Ba2 has 20 Ge (8 at 3.63, 8 at 4.03 and 4 at 4.21 Å) and 4 Ag at 3.83 Å. Ag has 4 Ge at 2.54 Å and 4 Ba at 3.83 Å. Ge1 has 4 Ge at 2.51 Å, 4 Ba (1 at 3.43 and 3 at 4.03 Å) and 3 Ag at 4.03 Å [9 more Ge at 3.96 to 4.07 Å]. Ge2 has 3 Ge (1 at 2.50 and 2 at 2.51 Å), 1 Ag at 2.54 Å and 4 Ba (1 at 3.56, 2 at 3.63 and 1 at 4.21 Å) [11 more Ge at 4.02 to 4.16 Å].", "Formation energy: −0.278 eV per atom, from bcc Ba (space group Im-3m), fcc Ag (space group Fm-3m) and Ge (space group Fd-3m).", "Magnetism: no moments survive from a start with parallel spins.", "Band gap (revPBE+D3): none, so it is a metal. The density of states at the Fermi level, averaged over about 0.1 eV, is 0.30 per eV per atom."]}, "run_times": {"this_calculation": ["The learned potential PET-MAD, first guess at the structure, which DFT may not use (54 atoms): 9 s on 4 vCPUs (AMD EPYC).", "revPBE+D3 single point, 3 runs (54 atoms): from 27 s (3×3×3 k-mesh, spin-polarised) to 34 s (5×5×5 k-mesh) on 16 vCPUs, summing to 90 s.", "revPBE+D3 single point (54 atoms, 32 k-points, light settings): 21 s on 4 vCPUs (AMD EPYC).", "revPBE+D3 relaxation (54 atoms, 32 k-points, 5 steps): 22 s on 16 vCPUs (Intel Xeon).", "revPBE+D3 single point with band energies, 2 runs (54 atoms, 54 k-points, bands at 19 k-points): 47 to 48 s each on 16 vCPUs.", "s-dftd3, D3 dispersion energies at several volumes (54 atoms): 1 s on 4 vCPUs (AMD EPYC).", "Together these used 57 vCPU-minutes."]}}